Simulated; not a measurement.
{"formula": "CdSb", "space_group": "Pbca", "property": "relaxed structure and ground state", "method": {"name": "revTPSS", "program": "VASP 6.6.1", "in_general": "The crystal is relaxed with density functional theory in VASP, a plane-wave PAW code, using revTPSS, a meta-GGA functional, with spin. DFT starts from a learned potential's guess (PET-MAD or PET-OMat) where that lies near the starting structure, and from the starting structure too where the guess goes far. A few collinear magnetic orders are tried wherever a moment survives, and the relaxation keeps the starting symmetry unless such an order lowers it. All this is at 0 K, for perfectly ordered crystals, without zero-point energy, spin–orbit coupling, a Hubbard U or long-range dispersion forces. VASP gives the energies, forces and stresses, and our own optimiser moves the atoms and the cell, with the stress corrected for the finite cutoff.", "caveats": ["In our tests this functional took one or more elements, which it isn't run on, to energies that seem too low by over 0.1 eV per atom. A compound could do the same."]}, "values": {"volume_Å3_per_atom": 28.6, "density_g_per_cm3": 6.8, "formation_energy_eV_per_atom": 0.014, "band_gap_eV": 0.07, "least_direct_gap_eV": 0.37, "magnetic_order": "none"}, "structure": {"cell": {"a": 6.449, "b": 8.312, "c": 8.536}, "sites": [["Cd", "8c", 0.0472, 0.122, 0.1321], ["Sb", "8c", 0.1402, 0.574, 0.8945]], "relaxed_in": "revTPSS", "starting_structure": "a measured one from the Crystallography Open Database", "before_relaxation": {"space_group": "Pbca", "cell": {"a": 6.471, "b": 8.253, "c": 8.526}, "sites": [["Cd", "8c", 0.044, 0.119, 0.128], ["Sb", "8c", 0.136, 0.572, 0.892]]}}, "measured": ["Measured at an unlisted temperature: a = 6.471 Å, b = 8.253 Å and c = 8.526 Å (Wyckoff, Crystal Structures, volume 1, 1963; COD 9008881). The relaxed volume is 0.5% larger. In the measured cell, the relaxed fractional coordinates put every atom within 0.05 Å of its measured place."], "notes_on_the_results": {"notes": ["Relaxed CdSb: space group Pbca, 16 atoms in the primitive cell, 28.60 Å³ per atom, 6.80 g/cm³", "Neighbours: Cd has 4 Sb at 2.81 to 3.10 Å and 1 Cd at 3.09 Å. Sb has 4 Cd at 2.81 to 3.10 Å and 1 Sb at 2.83 Å.", "Formation energy: 0.014 eV per atom, from hcp Cd (space group P6_3/mmc) and rhombohedral Sb (space group R-3m).", "Magnetism: no moments survive from a start with parallel spins.", "Band gap (revTPSS): 0.07 eV, indirect, from a point near k = (0.43, 0, 0) to a point near k = (0.28, 0.23, 0.14). At their nearest, the two edges' k-points lie 0.25 Å⁻¹ apart. The least direct gap is 0.37 eV, at a point near k = (0.48, 0, 0). Here k is in the reciprocal axes of the conventional cell."]}, "run_times": {"this_calculation": ["VASP, revTPSS single point (16 atoms, 3×3×3 k-mesh, spin-polarised, light settings): 17 min on 4 vCPUs (AMD EPYC).", "VASP, revTPSS single point, 2 runs (16 atoms): 8.9 min (54 k-points) and 11 min (64 k-points) on 16 vCPUs (AMD EPYC).", "The learned potential PET-OMat, finite-difference Hessian to precondition DFT's relaxation, 2 runs (16 atoms): 11 to 12 s each on 4 vCPUs.", "VASP, revTPSS relaxation, 2 runs (16 atoms): 12 min (54 k-points, 4 steps) and 20 min (24 k-points, 3 steps) on 16 vCPUs (AMD EPYC).", "VASP, revTPSS single point with band energies (16 atoms, 54 k-points, bands at 174 k-points): 47 min on 16 vCPUs (AMD EPYC).", "Together these used 28 vCPU-hours."]}}